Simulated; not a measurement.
{"step": "CHC* → CH* + C*", "face": "Co(0001)", "about": "Part of a network of reactions for the thermal atomic layer deposition of Co on itself. The slab was cut from the crystal at rev-vdW-DF2's lattice (a = 2.478, c = 4.003 Å), and is 6.0 Å thick, with its lowest 50% of atoms held. It's a magnet in rev-vdW-DF2, with up to 1.7 μB on an atom, and the learned potentials that proposed its structures take no spin. In rev-vdW-DF2's tests of this slab with Cl, CO and an adatom, a finer k-mesh than the energies' moved an energy of adsorption by up to 0.02 eV (1.2%), a wider cell (where the site was the same) by 0.01 eV (0.7%), and more held layers by 0.02 eV (0.9%), where the percentages are of those energies' mean size. r²SCAN+rVV10 makes the clean slab a stronger magnet than rev-vdW-DF2 does (1.80 μB an atom against 1.67), and can stand apart on it: counted from CH₄ and H₂, it puts a C atom 0.67 eV higher, against at most 0.13 on the pure metals without spin.", "method": "Plane-wave PAW DFT in our DFT code. rev-vdW-DF2 made the structures and vibrations, from starts that learned potentials proposed, and r²SCAN+rVV10, optB88-vdW and RPBE are single points on those structures. optB88-vdW is close kin to rev-vdW-DF2, so their agreement shows little, and RPBE has no dispersion, so it binds large fragments too weakly. A star marks what is adsorbed. Each fragment is alone in its cell on a clean face, where a film that grows is crowded and rough. Energies are electronic, with no zero-point energy unless they say so. The slab is Co64, with its lowest 32 atoms held, in a cell of 0.85 nm² by 22.5 Å, with a dipole correction. Its k-mesh is 2×2 shifted for structures and 3×3 shifted for energies, which are extrapolated from a Gaussian smearing of 0.2 eV. Each energy had a search for lower electronic states. rev-vdW-DF2's also tested for a magnet, and the other methods have spin only where it found one. Wavenumbers are with the slab held still, so by the reduced mass the stretch of a bond to one of its atoms is too low, by up to about half where that atom is much the lighter. Reactants and products are each at their lowest found, and apart, from runs that aren't among those timed here. Atoms count as bonded within 1.22 times the sum of their covalent radii plus 0.1 Å, and hollows of different stacking aren't told apart.", "search": "The learned potential PET-MAD began 18 scans and 40 guesses with the bonds half made, and refined the lowest, which it also tried at 24 other places. Another learned potential climbed from 32 copies of the lowest tops. DFT tried 3 of the lowest paths, and a lower one may exist. Moves between sites and conformers are taken to be faster than the step. One calculator jumped between all these structures, which is the likely cause of any warning on its trajectory's energy.", "known_errors": ["Against 15 barriers of small molecules on Ru, Rh, Ir and NiAl, derived from measurements (three are those of functionals that match molecular beams, one of them RPBE), the mean absolute error was 0.41 eV (46% of the mean size) in rev-vdW-DF2, 0.50 (55%) in r²SCAN+rVV10, 0.35 (39%) in optB88-vdW and 0.16 (18%) in RPBE. On average rev-vdW-DF2 put the 7 from the gas 0.56 eV (77%) too low, the 5 splittings on the surface 0.29 eV (31%) too low and the 3 recombinations 0.28 eV (22%) too high. In rev-vdW-DF2, 29 differences between them of over 0.2 eV (0.87 on average) were 58% off, and 86% had the right sign. So rev-vdW-DF2 missed our pass mark (0.2 eV and 25%, with differences under 50% off and 85% right in sign). RPBE met it. Trends between faces are barely tested. No measured case had a halogen, a precursor or a large ligand, or was on Mo or a silicide.", "A random 162 steps were searched again on PET-MAD alone, about three times as hard and from another seed. In rev-vdW-DF2 its top was over 0.1 eV lower (about 14% of a typical barrier) in 24, and that much higher in 11. Only 10 of the lower ones were converged saddles that lead to the products, and those were at most 0.5 eV lower.", "As a test of the program alone, VASP made r²SCAN+rVV10 single points on the same structures for 1099 steps of smaller fragments without spin. Its barriers differed from our DFT code's by a mean 0.004 eV (0.6% of their mean size), and by at most 0.03."], "outcome": "The top is a saddle that was converged on DFT's forces, with a negative curvature along its mode. DFT relaxations from its two sides gave the structures before and after it. Those could stop at 0.05 eV/Å, so either may be a shelf and no true minimum.", "top_above_the_reactants_eV": {"rev-vdW-DF2": 1.36, "r²SCAN+rVV10": 1.84, "optB88-vdW": 1.36, "RPBE": 1.48, "range": "0.48 eV, 32% of their mean size (0.48 eV without RPBE)"}, "reaction_energy_eV": {"rev-vdW-DF2": 0.49, "r²SCAN+rVV10": 1.23, "optB88-vdW": 0.47, "RPBE": 0.66, "range": "0.76 eV, 107% of their mean size (0.76 eV without RPBE)", "signs": "agree"}, "rates": {"about": "By transition-state theory, at kT/h over the highest in free energy of the top and the two sides, with no tunnelling, diffusion or count of equivalent paths. Where two fragments meet, a constant is per site, and is to be multiplied by both coverages. The adsorbate's atoms vibrate harmonically on a rigid slab, with imaginary modes and those under 50 cm⁻¹ raised to that, which understates the entropy of what is loosely bound.", "°C": [200, 300, 400], "forward": {"rev-vdW-DF2_zero_point_change_to_the_top_eV": -0.06, "rev-vdW-DF2_prefactor_over_the_top_at_300_°C_per_s": "6.9e+12", "log10_rate_constant_per_s": {"rev-vdW-DF2": [-1.0, 1.4, 3.1], "r²SCAN+rVV10": [-6.2, -2.9, -0.5], "optB88-vdW": [-1.1, 1.3, 3.1], "RPBE": [-2.4, 0.3, 2.2], "range": [5.2, 4.3, 3.6], "range_without_RPBE": [5.2, 4.3, 3.6]}}, "backward": {"rev-vdW-DF2_zero_point_change_to_the_top_eV": -0.02, "rev-vdW-DF2_prefactor_over_the_top_at_300_°C_per_s": "9.8e+12", "log10_rate_constant_per_s": {"rev-vdW-DF2": [3.9, 5.5, 6.7], "r²SCAN+rVV10": [6.6, 7.8, 8.6], "optB88-vdW": [3.6, 5.3, 6.5], "RPBE": [4.4, 6.0, 7.0], "range": [3.0, 2.5, 2.1], "range_without_RPBE": [3.0, 2.5, 2.1]}}}, "in_rev-vdW-DF2": {"apart": {"CHC*": "C to 3 Co (×2)", "CH*": "C to 3 Co", "C*": "C to 3 Co"}, "along_the_path": {"before": {"eV_against_the_top_on_the_structures_mesh": -1.33, "parting_C1–C2_Å": 1.37, "bonded": "C to 3 Co (×2)"}, "top": {"eV_against_the_top_on_the_structures_mesh": 0.0, "parting_C1–C2_Å": 1.91, "bonded": "C to 3 Co (×2)"}, "after": {"eV_against_the_top_on_the_structures_mesh": -0.69, "parting_C1–C2_Å": 2.8, "bonded": "C to 3 Co (×2)"}}, "at_the_top": {"bonds_to_the_slab_Å": {"C1–Co(s)": [1.78, 1.79, 1.88], "C2–Co(s)": [1.86, 1.88, 2.08]}, "own_bonds_Å": {"C1–C2": 1.91, "C2–H3": 1.1}, "bader_charge_e": -0.94, "bader_charges_e": {"C1": -0.56, "C2": -0.48, "H3": 0.1}, "work_function_eV": {"clean": 5.21, "with_it": 5.08}, "d_band_centre_of_the_bonded_atoms_when_clean_eV": -1.39, "moment_of_the_cell_μB": {"clean": 106.89, "with_it": 103.4}, "largest_move_of_a_slab_atom_Å": 0.18, "wavenumbers_cm-1": "471i 230 428 511 565 588 661 838 3023", "structure_Å": "C1 0.00 0.00 1.04; C2 -1.01 1.61 1.27; H3 -1.06 1.69 2.37; Co(s) -1.15 -0.95 0.06; Co(s) 1.38 -0.88 0.12; Co(s) 0.27 1.36 -0.07; Co(s) -2.36 1.20 0.06; Co(s) -1.08 3.34 0.12"}}, "doubts": ["Some of these results are doubtful; see the notes after them."], "notes_on_the_results": {"doubts": ["The top changes the cell's moment by -3.5 μB in rev-vdW-DF2, but by -1.3 in r²SCAN+rVV10, so their magnetic states may differ."]}, "run_times": ["a search for a fragment's poses with the learned potential PET-MAD (67 atoms): 78 s on 16 vCPUs (AMD EPYC).", "a search for a step's saddles with the learned potential PET-MAD (67 atoms): 612 s on 16 vCPUs (AMD EPYC).", "rev-vdW-DF2 search for a saddle and its ends in our DFT code, with the learned potential PET-MAD choosing the steps, 2 runs (67 atoms): 728 to 1,436 s each on 16 vCPUs (AMD EPYC, Intel Xeon).", "rev-vdW-DF2 relaxation of a slab in our DFT code (64 atoms): 82 s on 16 vCPUs (Intel Xeon).", "rev-vdW-DF2 single point on a slab in our DFT code, with a search for lower electronic states, 3 runs (64 to 67 atoms): 138 to 294 s each on 16 vCPUs (Intel Xeon).", "r²SCAN+rVV10 single point on a slab in our DFT code, with a search for lower electronic states, 2 runs (64 to 67 atoms): 241 to 288 s each on 16 vCPUs (AMD EPYC).", "optB88-vdW single point on a slab in our DFT code, with a search for lower electronic states, 2 runs (64 to 67 atoms): 224 to 277 s each on 16 vCPUs (Intel Xeon).", "RPBE single point on a slab in our DFT code, with a search for lower electronic states, 2 runs (64 to 67 atoms): 119 to 124 s each on 16 vCPUs (AMD EPYC).", "searches for saddles and their ends with a learned potential, and not DFT (67 atoms): 10 s on one shared H100.", "rev-vdW-DF2 force constants of an adsorbate by finite differences in our DFT code (67 atoms): 416 s on 16 vCPUs (AMD EPYC)."]}